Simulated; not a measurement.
{"material": "Au(001) on B-ended ScB₂(11−21) (aluminium diboride structure)", "family": "metal films on borides", "design": {"metal": "Au(001)", "substrate": "ScB2(11-21):B"}, "interface": "Au(001) on B-ended ScB₂(11−21) (aluminium diboride structure)", "metal_structure": "fcc", "model": "A clean film on a clean face, at 0 K. It is strained to a common cell with at least six of its atoms to a layer, and never to a smaller one or a multiple of that, even where the two lattices match, so it usually meets the face at many different sites. The work of adhesion is the work to part them, or twice the metal's surface energy if that is less. The contact angle follows from it by the Young–Dupré equation.", "method": "r²SCAN+rVV10 with PAW at 450 eV, in the DFT code. The learned potential PET-MAD searched for the face's reconstruction and the film's placing, and DFT relaxed the lowest that it found, with the ceramic's lower half held and the film's outer layers rigid. There is no dipole correction. Each material's crystal and surface energy, and an insulator's band edges, were calculated once beforehand, and aren't among this design's timed runs.", "check_against_measurements": {"summary": "The work of adhesion was compared with published wetting, mostly read at second hand (Samsonov 1973, Passerone 2006 and 2007, and others). Nearly all is of liquid drops, whose works were divided by 0.78, the median ratio of the liquids' measured tensions to the calculated surface energies. On 18 pairs, changes were 1.21 J/m² off, against 1.36 for predicting none. All 18 were calculated to wet fully, though 13 were measured at over 90°, perhaps on oxidised faces. Each value is then twice the metal's surface energy, whatever the substrate. With one disputed pair, Cu on TiB₂, the method is no better than predicting no change. The height is unchecked. Those pairs are all on TiB₂, ZrB₂ and HfB₂, so the other borides are unchecked, as are films of Sb, Bi and compounds.", "properties": {"work of adhesion": {"bar": "missed, with an error in a change of 1.21 J/m² where at most 0.45 was allowed, and 55% of signs right where 80% were needed", "least_change_taken_as_resolved": "1.3 J/m²"}}}, "known_limit": "The work to part is the strained film's, while the metal's surface energy is the unstrained one. The contact angle, the cap on the work of adhesion and any interface energy therefore mix the two, and may be biased where the strain changes the film's area by over 5%, as it does in this cell. The size of that bias wasn't calculated.", "warnings": ["This face's ending names its highest atoms, or an ionic crystal's highest cation, which needn't make up its whole outer plane."], "caution": "Some of these results are doubtful; see the notes after them.", "work_of_adhesion_J_per_m2": 2.79, "work_to_part_J_per_m2": 2.98, "work_to_part_before_sides_relax_J_per_m2": 4.22, "work_to_part_by_PET_MAD_J_per_m2": 2.47, "given_back_as_sides_relax_J_per_m2": {"film": 0.8, "ceramic": 0.44}, "contact_angle_degrees": 0, "metal_surface_energy_J_per_m2": 1.39, "ceramic_surface_energy_mean_of_both_faces_J_per_m2": 3.21, "first_layer_above_highest_ceramic_atom_angstrom": 1.54, "first_layer_to_nearest_ceramic_atom": {"Au–B": {"least_angstrom": 2.14, "mean_angstrom": 2.23, "film_atoms": 8, "film_atoms_near_the_least": 8, "near_means_within_angstrom": 0.35}, "Au–Sc": {"least_angstrom": 2.77, "mean_angstrom": 2.93, "film_atoms": 8, "film_atoms_near_the_least": 7, "near_means_within_angstrom": 0.35}}, "in_the_top_angstrom_of_a_cell_of_the_bare_face": "2 B and 1 Sc", "area_angstrom2": 62.8, "film_principal_strains": [-0.0054, -0.0605], "angle_as_laid_between_film_shortest_in_plane_bond_and_face_shortest_repeat_degrees": 11.4, "k_mesh": [4, 3, 1], "crystals": ["ScB₂ is indexed in P6/mmm, with a = 3.139 Å, c = 3.518 Å, as DFT relaxed it. It started from the Crystallography Open Database's entry 1510831, which PET-MAD relaxed first."], "structure_relaxed_by_PET_MAD": {"cell_angstrom": [[-6.294, 4.443, 0.0], [-1.556, -8.885, 0.0], [0.0, 0.0, 27.292]], "elements": ["B", "B", "B", "B", "B", "B", "Sc", "Sc", "Sc", "B", "B", "B", "B", "B", "B", "Sc", "Sc", "Sc", "B", "B", "B", "B", "B", "B", "Sc", "Sc", "Sc", "B", "B", "B", "B", "B", "B", "Sc", "Sc", "Sc", "B", "B", "B", "B", "B", "B", "Sc", "Sc", "Sc", "B", "B", "B", "B", "B", "B", "Sc", "Sc", "Sc", "Au", "Au", "Au", "Au", "Au", "Au", "Au", "Au", "Au", "Au", "Au", "Au", "Au", "Au", "Au", "Au", "Au", "Au", "Au", "Au", "Au", "Au", "Au", "Au", "Au", "Au", "Au", "Au", "Au", "Au", "Au", "Au"], "positions_angstrom": [[-5.872, -0.212, 13.265], [-1.21, -0.19, 13.306], [-4.387, -4.573, 13.274], [-1.725, -7.697, 13.333], [-3.33, -3.283, 13.158], [-4.945, 1.218, 13.274], [-2.022, -5.235, 12.71], [-3.625, -0.785, 12.744], [-5.221, 3.655, 12.706], [-7.081, -2.763, 11.909], [-2.367, -2.748, 11.871], [-3.958, 1.686, 11.89], [-6.045, -1.3, 11.906], [-1.34, -1.257, 11.884], [-4.465, -5.724, 11.916], [-4.73, -3.319, 11.228], [-6.276, 1.1, 11.187], [-1.567, 1.112, 11.187], [-4.972, -0.928, 10.506], [-0.257, -0.927, 10.503], [-3.383, -5.369, 10.516], [-7.068, -3.888, 10.508], [-2.345, -3.894, 10.497], [-3.92, 0.547, 10.509], [-1.04, -5.921, 9.775], [-2.62, -1.477, 9.768], [-4.194, 2.969, 9.778], [-6.027, -3.511, 9.064], [-1.312, -3.511, 9.064], [-2.892, 0.932, 9.064], [-4.982, -2.03, 9.064], [-6.562, 2.413, 9.064], [-3.403, -6.473, 9.064], [-3.652, -4.078, 8.363], [-5.231, 0.364, 8.363], [-2.072, -8.521, 8.363], [-2.351, -6.103, 7.606], [-3.93, -1.66, 7.606], [-5.509, 2.782, 7.606], [-1.309, -4.625, 7.607], [-2.888, -0.183, 7.607], [-6.024, -4.625, 7.607], [-6.288, -2.218, 6.86], [-1.573, -2.218, 6.86], [-3.152, 2.225, 6.86], [-4.904, -4.232, 6.289], [-6.483, 0.211, 6.289], [-1.768, 0.211, 6.289], [-3.926, -2.847, 6.289], [-5.505, 1.596, 6.289], [-2.346, -7.289, 6.289], [-2.565, -4.845, 5.5], [-4.145, -0.402, 5.5], [-5.724, 4.04, 5.5], [-5.802, -3.96, 14.913], [-10.316, -2.674, 13.815], [-9.915, -5.114, 15.299], [-8.708, -7.205, 13.819], [-7.938, -2.082, 15.23], [-6.378, -6.834, 15.333], [-13.118, -5.552, 15.164], [-9.341, 0.679, 15.232], [-5.85, -2.723, 17.478], [-8.908, -0.62, 17.559], [-8.606, -3.411, 17.553], [-8.134, -6.099, 17.436], [-7.789, -8.818, 17.511], [-11.648, -1.031, 17.495], [-11.34, -3.844, 17.438], [-10.919, -6.634, 17.508], [-6.954, -4.428, 19.742], [-10.101, -2.207, 19.742], [-9.703, -4.984, 19.742], [-9.306, -7.76, 19.742], [-7.352, -1.652, 19.742], [-6.556, -7.205, 19.742], [-12.453, -5.539, 19.742], [-10.499, 0.569, 19.742], [-5.778, -2.762, 21.792], [-8.925, -0.541, 21.792], [-8.527, -3.318, 21.792], [-8.13, -6.094, 21.792], [-7.732, -8.871, 21.792], [-11.674, -1.096, 21.792], [-11.277, -3.873, 21.792], [-10.879, -6.65, 21.792]]}, "structure_relaxed_by_DFT": {"cell_angstrom": [[-6.294, 4.443, 0.0], [-1.556, -8.885, 0.0], [0.0, 0.0, 27.292]], "elements": ["B", "B", "B", "B", "B", "B", "Sc", "Sc", "Sc", "B", "B", "B", "B", "B", "B", "Sc", "Sc", "Sc", "B", "B", "B", "B", "B", "B", "Sc", "Sc", "Sc", "B", "B", "B", "B", "B", "B", "Sc", "Sc", "Sc", "B", "B", "B", "B", "B", "B", "Sc", "Sc", "Sc", "B", "B", "B", "B", "B", "B", "Sc", "Sc", "Sc", "Au", "Au", "Au", "Au", "Au", "Au", "Au", "Au", "Au", "Au", "Au", "Au", "Au", "Au", "Au", "Au", "Au", "Au", "Au", "Au", "Au", "Au", "Au", "Au", "Au", "Au", "Au", "Au", "Au", "Au", "Au", "Au"], "positions_angstrom": [[-5.852, -0.206, 13.27], [-1.215, -0.184, 13.301], [-4.368, -4.619, 13.25], [-1.757, -7.683, 13.296], [-3.339, -3.311, 13.178], [-4.957, 1.23, 13.237], [-1.992, -5.237, 12.725], [-3.62, -0.779, 12.756], [-5.208, 3.678, 12.732], [-7.09, -2.756, 11.901], [-2.383, -2.744, 11.859], [-3.978, 1.699, 11.866], [-6.047, -1.292, 11.895], [-1.348, -1.244, 11.869], [-4.48, -5.709, 11.878], [-4.729, -3.316, 11.228], [-6.281, 1.096, 11.165], [-1.581, 1.118, 11.175], [-4.971, -0.926, 10.499], [-0.256, -0.917, 10.499], [-3.386, -5.366, 10.5], [-7.067, -3.887, 10.503], [-2.351, -3.889, 10.492], [-3.924, 0.543, 10.499], [-1.042, -5.916, 9.775], [-2.62, -1.476, 9.764], [-4.199, 2.969, 9.767], [-6.027, -3.511, 9.064], [-1.312, -3.511, 9.064], [-2.892, 0.932, 9.064], [-4.982, -2.03, 9.064], [-6.562, 2.413, 9.064], [-3.403, -6.473, 9.064], [-3.652, -4.078, 8.363], [-5.231, 0.364, 8.363], [-2.072, -8.521, 8.363], [-2.351, -6.103, 7.606], [-3.93, -1.66, 7.606], [-5.509, 2.782, 7.606], [-1.309, -4.625, 7.607], [-2.888, -0.183, 7.607], [-6.024, -4.625, 7.607], [-6.288, -2.218, 6.86], [-1.573, -2.218, 6.86], [-3.152, 2.225, 6.86], [-4.904, -4.232, 6.289], [-6.483, 0.211, 6.289], [-1.768, 0.211, 6.289], [-3.926, -2.847, 6.289], [-5.505, 1.596, 6.289], [-2.346, -7.289, 6.289], [-2.565, -4.845, 5.5], [-4.145, -0.402, 5.5], [-5.724, 4.04, 5.5], [-5.618, -4.12, 15.006], [-10.312, -2.615, 13.79], [-9.939, -5.048, 15.309], [-8.695, -7.114, 13.734], [-7.838, -2.191, 15.21], [-6.408, -6.922, 15.317], [-13.061, -5.563, 15.156], [-9.169, 0.807, 15.24], [-5.946, -2.74, 17.427], [-9.017, -0.662, 17.475], [-8.699, -3.44, 17.495], [-8.228, -6.146, 17.349], [-7.903, -8.855, 17.429], [-11.759, -1.062, 17.481], [-11.438, -3.872, 17.405], [-11.015, -6.635, 17.498], [-7.061, -4.445, 19.638], [-10.208, -2.224, 19.638], [-9.811, -5.0, 19.638], [-9.413, -7.777, 19.638], [-7.459, -1.669, 19.638], [-6.664, -7.222, 19.638], [-12.56, -5.556, 19.638], [-10.606, 0.553, 19.638], [-5.885, -2.779, 21.688], [-9.033, -0.558, 21.688], [-8.635, -3.334, 21.688], [-8.237, -6.111, 21.688], [-7.839, -8.888, 21.688], [-11.782, -1.113, 21.688], [-11.384, -3.89, 21.688], [-10.986, -6.666, 21.688]]}, "work_of_adhesion_is_capped": "The calculated work to part is larger than the metal's own work of cohesion, so the work of adhesion is the latter. The work to part is the interface's, and a margin of under about 0.1 J/m² doesn't settle which would break first.", "notes_on_the_results": {"warnings": ["The first layer's atoms have moved sideways against one another by 0.8 Å in rms, so that layer has turned or rearranged under the rest of the film, and the results are for that structure. In PET-MAD this placing takes 2.47 J/m² to part, against a median of 2.33 for all 16.", "The first layer has been pulled out of shape. For 2 of its 8 Au, the nearest atom of the film's other layers is 3.77 to 3.99 Å away, against 2.81 Å as it was laid. Parting the film just behind that layer wasn't calculated.", "The ceramic's top, from which the height is taken, is at its highest B, and 0.21 Å above the bare face's. Of the atoms in its outer 1 Å, 5 of 6 B have risen by 0.14 to 0.21 Å. The rest have kept their heights within 0.1 Å.", "In every placing that PET-MAD tried, some atom left its layer, so this interface is not abrupt."]}, "run_times": ["search of a film's placings with PET-MAD (86 atoms): 88 s on 16 vCPUs (Intel Xeon).", "r²SCAN+rVV10 relaxation of a slab, 6 runs (32 to 86 atoms): 34 to 929 s each on 16 vCPUs (AMD EPYC, Intel Xeon)."]}